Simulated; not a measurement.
{"material": "amorphous SiO₂/largely crystalline HfO₂ with an oxide layer of 75% Pb and 25% Ce", "family": "dipole layers between amorphous silica and largely crystalline hafnia", "design": {"dopant": "Pb", "codopant": "Ce", "share": 25}, "added_cations_1e14_per_cm2": {"Ce": 1.81, "Pb": 5.44}, "method": "Learned potentials made this structure. NEP89 quenched the two films, and PET-MAD relaxed them, and then, with every mass set to 25 u, melted the middle of the stack at 5000 K, held it at 3200 K for 4.5 ps, cooled it to 1400 K in 9 ps and then to 100 K, and relaxed it. r²SCAN at 500 eV (PAW, Γ point, dipole correction) then relaxed it for up to 12 steps, towards 0.12 eV/Å. Atoms tagged 0 stayed where the potentials put them, and those tagged 2 moved as one body. The undoped stacks' and crystalline oxides' values were calculated beforehand in the DFT code, with the same PAW files. A threshold shift is the vacuum step of a blank, which is the same stack with a layer of HfO₂, less this stack's.", "check_against_measurements": "This method missed its check: for six elements, differences between mean shifts were 0.32 V off, where 0.25 was allowed and predicting no change gives 0.44. That supports a large change's direction, and not its size. The other quantities are unchecked. No measured shift was compared for Ce. No measured shift was compared for Pb.", "limits": "There is no silicon channel, gate metal or fixed charge, and the layer was put at the interface by hand. The potentials have no explicit long-range electrostatics. PET-MAD's energies favour large dipoles more than r²SCAN's do, so it probably exaggerates differences between layers. The slab's free faces can set its gap. The melt's height is fixed by an assumed volume for each oxide, which the added thickness mostly repeats.", "note": "This is one small glass. Its step scatters from glass to glass by 0.6 to 1.2 V, depending on the layer, so only the mean of many is a prediction. A state's shares are as the DFT code divides it among the atoms, and another division would give other shares.", "zero_of_the_shifts": "The blank only adds HfO₂ to HfO₂, which should shift nothing, yet its vacuum step lies 0.26 ± 0.05 V from that of the stack with no layer, for an unknown cause. So the zero of these shifts is unsure by about that much, and those from the blank were mostly more negative than the measured ones.", "threshold_shift_of_all_cells_V": {"mean": -0.707, "standard_error": 0.065, "cells": 122, "mean_from_the_stack_with_no_layer": -0.448}, "left_out_of_the_mean_because": "the gap was under 0.2 eV", "r2SCAN": {"vacuum_step_hafnia_less_silica_eV": -2.76, "slab_gap_eV": 0.024, "highest_filled_state_shares": {"O": 0.95, "Si": 0.05, "Hf": 0.0, "Pb": 0.0, "Ce": 0.0}, "lowest_empty_state_shares": {"O": 0.05, "Si": 0.0, "Hf": 0.0, "Pb": 0.0, "Ce": 0.95}, "threshold_shift_V": 1.134, "largest_force_left_eV_per_angstrom": 0.147, "dopants": {"Ce": {"effective_coordination_number": 5.99, "oxygen_bond_angstrom": 2.297, "share_of_its_oxygens_on_Si": 0.18, "share_of_its_oxygens_on_Hf": 0.91}, "Pb": {"effective_coordination_number": 3.34, "oxygen_bond_angstrom": 2.325, "share_of_its_oxygens_on_Si": 0.65, "share_of_its_oxygens_on_Hf": 0.4}}, "Si_O_Si_bridges": 42, "oxygens_on_one_Si": 12, "O_O_bonds": 0}, "structure_from_the_learned_potentials": {"cell_angstrom": [10.5, 10.5, 30.0], "elements": "O O O Si O Si Si Si O O O O O O Si O Si Si O O O O O O Si O Si O O Si Si Si O Si O O O Si Si O O O O O O O O Si O O O Si O Si O O O O O O Si O Si O Si O Si O Si O Si O O O O O O O Hf O O O O O O Hf Hf Hf O Hf O Hf O O Hf O O O O O O O O O O Hf O O Hf O O O O Hf O Hf Hf O O O O Hf O Hf O O Hf O O O Hf Hf O O Hf Hf Hf Hf O Hf Hf O O Hf O O Pb Pb O Ce O O Ce O Pb O O O Pb Pb Pb O", "tags": "101000111111111001111000110001010101111100111011101011100000001001110000112112112122122211111222121211211222112211112222212112211111212222212221111111111111111111", "positions_angstrom": [[7.635, 8.35, 11.846], [4.009, 0.845, 6.004], [6.672, 1.052, 14.52], [4.506, 9.771, 6.119], [3.148, 3.468, 6.471], [2.521, 4.906, 7.067], [2.778, 5.048, 10.0], [8.647, 3.014, 9.338], [5.366, 2.439, 10.98], [5.708, 5.155, 10.458], [7.33, 3.778, 12.15], [8.713, 9.979, 14.352], [9.434, 6.666, 12.728], [5.204, 9.608, 19.06], [1.992, 0.683, 11.872], [4.399, 2.02, 8.364], [7.486, 9.611, 6.31], [4.062, 2.168, 9.998], [3.039, 6.463, 10.678], [1.251, 4.65, 10.681], [7.42, 0.387, 12.045], [7.993, 0.663, 6.169], [10.472, 0.589, 6.553], [8.596, 8.468, 5.896], [7.403, 9.679, 10.952], [7.948, 6.375, 10.265], [9.773, 7.464, 6.452], [3.448, 8.718, 5.407], [9.188, 4.302, 8.581], [1.066, 3.645, 11.962], [3.411, 1.947, 7.066], [6.356, 3.727, 10.817], [0.634, 7.739, 5.562], [8.845, 3.147, 12.28], [2.069, 1.305, 7.724], [1.43, 9.74, 11.607], [2.367, 0.769, 13.536], [7.956, 0.637, 13.584], [8.752, 7.204, 11.413], [7.086, 3.239, 9.487], [2.666, 6.396, 6.359], [0.243, 10.16, 8.949], [8.585, 9.618, 9.859], [3.318, 3.545, 10.324], [8.809, 2.032, 13.463], [9.349, 5.873, 6.379], [6.009, 9.789, 10.101], [2.534, 10.466, 15.026], [10.12, 7.822, 10.579], [8.902, 1.745, 8.447], [3.317, 0.974, 10.858], [9.834, 4.478, 7.092], [6.863, 5.491, 7.935], [2.685, 4.178, 14.651], [9.214, 2.638, 10.793], [1.863, 9.152, 7.248], [10.144, 7.732, 8.028], [6.03, 9.548, 5.537], [9.42, 3.087, 6.287], [0.948, 4.583, 7.241], [9.185, 1.55, 6.847], [3.348, 5.159, 8.425], [6.571, 6.102, 9.361], [7.209, 9.273, 7.873], [2.166, 7.961, 6.133], [3.923, 3.101, 14.958], [9.898, 8.823, 9.292], [3.1, 5.717, 14.727], [1.078, 0.036, 7.609], [4.611, 9.432, 7.716], [5.838, 8.989, 8.671], [5.655, 7.423, 9.059], [2.464, 4.471, 20.523], [9.406, 4.343, 21.08], [1.649, 4.409, 24.54], [6.96, 7.538, 17.481], [7.823, 0.567, 19.933], [4.088, 0.9, 24.59], [3.738, 2.548, 16.944], [7.314, 5.815, 19.471], [1.684, 2.662, 22.583], [4.4, 4.44, 17.282], [1.648, 0.909, 24.536], [6.9, 7.904, 24.541], [2.57, 0.95, 20.411], [5.525, 4.403, 23.067], [0.277, 4.406, 23.065], [8.194, 6.152, 24.165], [10.219, 0.978, 20.937], [8.926, 2.546, 20.337], [2.426, 1.015, 16.34], [0.83, 4.325, 17.685], [4.128, 10.104, 14.879], [4.09, 4.402, 24.591], [5.525, 0.901, 23.068], [9.338, 0.905, 24.593], [1.89, 6.019, 17.818], [1.686, 9.654, 22.582], [5.438, 1.335, 17.217], [9.341, 4.404, 24.59], [5.038, 0.927, 20.978], [10.248, 7.847, 20.954], [9.657, 2.657, 22.775], [9.917, 5.913, 19.055], [4.734, 6.268, 19.108], [8.192, 9.652, 24.166], [9.662, 9.657, 22.777], [4.408, 2.652, 22.777], [9.128, 9.687, 20.608], [2.52, 7.773, 20.375], [6.935, 6.154, 22.581], [9.66, 6.154, 22.771], [5.048, 4.399, 20.967], [8.443, 6.141, 17.582], [4.98, 7.917, 21.041], [3.448, 2.775, 20.771], [8.19, 2.654, 24.167], [4.41, 9.651, 22.774], [6.936, 9.648, 22.584], [6.9, 4.406, 24.537], [1.65, 7.903, 24.534], [5.778, 4.44, 18.809], [1.686, 6.151, 22.578], [8.856, 6.259, 20.755], [7.812, 8.14, 20.344], [4.41, 6.152, 22.774], [0.274, 0.908, 23.067], [2.146, 2.802, 18.331], [10.15, 9.708, 18.91], [4.573, 2.68, 19.089], [3.572, 9.571, 20.405], [3.564, 6.117, 20.776], [9.342, 7.902, 24.587], [1.129, 2.047, 11.653], [0.277, 7.903, 23.062], [5.528, 7.901, 23.067], [2.941, 6.151, 24.163], [2.94, 2.653, 24.166], [4.09, 7.901, 24.591], [6.163, 7.771, 19.276], [2.942, 9.65, 24.165], [6.934, 2.652, 22.584], [6.897, 0.903, 24.537], [5.993, 1.112, 19.227], [9.823, 7.556, 17.077], [10.024, 2.739, 18.684], [10.016, 8.185, 14.623], [1.616, 7.472, 12.043], [7.157, 2.901, 19.345], [0.839, 7.784, 18.592], [1.512, 9.272, 15.287], [1.743, 3.815, 15.971], [1.176, 0.853, 18.615], [10.136, 4.026, 12.665], [8.253, 2.928, 16.417], [2.406, 9.589, 18.674], [9.648, 4.691, 16.638], [2.152, 3.9, 13.158], [6.034, 9.917, 15.958], [3.857, 6.556, 16.536], [4.742, 1.575, 13.326], [7.063, 4.626, 17.166]]}, "structure_after_r2SCAN": {"cell_angstrom": [10.5, 10.5, 30.0], "elements": "O O O Si O Si Si Si O O O O O O Si O Si Si O O O O O O Si O Si O O Si Si Si O Si O O O Si Si O O O O O O O O Si O O O Si O Si O O O O O O Si O Si O Si O Si O Si O Si O O O O O O O Hf O O O O O O Hf Hf Hf O Hf O Hf O O Hf O O O O O O O O O O Hf O O Hf O O O O Hf O Hf Hf O O O O Hf O Hf O O Hf O O O Hf Hf O O Hf Hf Hf Hf O Hf Hf O O Hf O O Pb Pb O Ce O O Ce O Pb O O O Pb Pb Pb O", "tags": "101000111111111001111000110001010101111100111011101011100000001001110000112112112122122211111222121211211222112211112222212112211111212222212221111111111111111111", "positions_angstrom": [[7.598, 8.449, 11.815], [4.009, 0.845, 6.004], [6.718, 1.383, 14.337], [4.506, 9.771, 6.119], [3.148, 3.468, 6.471], [2.521, 4.906, 7.067], [2.832, 5.057, 9.978], [8.643, 3.018, 9.311], [5.356, 2.45, 10.94], [5.7, 5.143, 10.446], [7.352, 3.777, 12.106], [8.533, 10.086, 14.302], [9.261, 6.792, 12.855], [5.552, 10.06, 18.64], [1.958, 0.746, 11.874], [4.399, 2.02, 8.364], [7.486, 9.611, 6.31], [4.039, 2.166, 9.977], [3.211, 6.436, 10.671], [1.264, 4.761, 10.588], [7.45, 0.51, 11.936], [7.993, 0.663, 6.169], [10.472, 0.589, 6.553], [8.596, 8.468, 5.896], [7.398, 9.758, 10.894], [7.909, 6.381, 10.333], [9.773, 7.464, 6.452], [3.448, 8.718, 5.407], [9.188, 4.302, 8.581], [1.071, 3.748, 11.865], [3.411, 1.947, 7.066], [6.36, 3.727, 10.783], [0.634, 7.739, 5.562], [8.893, 3.224, 12.204], [2.069, 1.305, 7.724], [1.393, 9.789, 11.662], [2.282, 0.83, 13.554], [7.961, 0.81, 13.466], [8.689, 7.259, 11.449], [7.084, 3.214, 9.467], [2.666, 6.396, 6.359], [0.243, 10.16, 8.949], [8.588, 9.65, 9.825], [3.283, 3.533, 10.322], [8.979, 2.084, 13.361], [9.349, 5.873, 6.379], [5.992, 9.838, 10.073], [2.666, 10.738, 15.066], [10.075, 7.833, 10.609], [8.902, 1.745, 8.447], [3.278, 0.986, 10.841], [9.834, 4.478, 7.092], [6.903, 5.5, 7.959], [2.914, 4.481, 14.366], [9.26, 2.675, 10.746], [1.863, 9.152, 7.248], [10.144, 7.732, 8.028], [6.03, 9.548, 5.537], [9.42, 3.087, 6.287], [0.948, 4.583, 7.241], [9.185, 1.55, 6.847], [3.348, 5.159, 8.425], [6.569, 6.107, 9.363], [7.209, 9.273, 7.873], [2.166, 7.961, 6.133], [4.159, 3.414, 14.622], [9.891, 8.821, 9.291], [3.338, 6.018, 14.273], [1.078, 0.036, 7.609], [4.611, 9.432, 7.716], [5.838, 8.989, 8.671], [5.655, 7.423, 9.059], [2.604, 5.072, 20.008], [9.843, 4.855, 20.595], [1.779, 4.909, 24.107], [7.24, 7.944, 17.08], [8.14, 1.053, 19.504], [4.218, 1.4, 24.157], [4.018, 3.007, 16.652], [7.659, 6.274, 19.051], [1.814, 3.162, 22.15], [4.758, 4.881, 16.855], [1.778, 1.408, 24.104], [7.031, 8.403, 24.108], [2.827, 1.441, 20.076], [5.656, 4.903, 22.634], [0.407, 4.905, 22.632], [8.324, 6.652, 23.732], [10.494, 1.447, 20.509], [9.207, 3.027, 19.98], [2.598, 1.49, 16.161], [1.18, 4.872, 17.464], [4.204, 10.281, 14.862], [4.221, 4.902, 24.158], [5.655, 1.401, 22.635], [9.468, 1.404, 24.16], [2.262, 6.545, 17.298], [1.816, 10.153, 22.15], [5.656, 1.754, 16.9], [9.471, 4.904, 24.157], [5.3, 1.36, 20.55], [10.523, 8.367, 20.572], [9.787, 3.156, 22.342], [10.279, 6.539, 18.496], [5.037, 6.737, 18.663], [8.322, 10.151, 23.733], [9.792, 10.157, 22.344], [4.539, 3.151, 22.344], [9.445, 10.131, 20.13], [2.776, 8.308, 19.881], [7.066, 6.654, 22.148], [9.79, 6.654, 22.338], [5.189, 4.897, 20.54], [8.745, 6.569, 17.061], [5.225, 8.397, 20.604], [3.593, 3.358, 20.228], [8.321, 3.153, 23.734], [4.54, 10.15, 22.342], [7.067, 10.148, 22.151], [7.03, 4.906, 24.104], [1.78, 8.402, 24.101], [6.103, 4.928, 18.404], [1.817, 6.65, 22.145], [9.264, 6.772, 20.224], [8.115, 8.612, 19.926], [4.541, 6.651, 22.341], [0.405, 1.407, 22.634], [2.505, 3.327, 18.158], [10.428, 10.157, 18.413], [4.91, 3.186, 18.706], [3.852, 10.068, 19.954], [3.776, 6.676, 20.283], [9.472, 8.402, 24.154], [1.135, 2.136, 11.638], [0.408, 8.403, 22.629], [5.659, 8.401, 22.634], [3.072, 6.651, 23.73], [3.07, 3.153, 23.733], [4.22, 8.401, 24.158], [6.465, 8.219, 18.876], [3.072, 10.15, 23.732], [7.064, 3.152, 22.152], [7.028, 1.402, 24.104], [6.293, 1.588, 18.866], [10.006, 7.903, 16.247], [10.314, 3.197, 18.34], [10.188, 8.632, 14.059], [1.744, 7.411, 11.911], [7.46, 3.398, 18.998], [1.222, 8.451, 17.599], [1.724, 9.56, 15.673], [2.119, 4.208, 15.795], [1.426, 1.365, 18.312], [10.141, 4.177, 12.553], [8.659, 3.289, 16.177], [2.758, 10.166, 18.244], [10.04, 5.042, 16.314], [2.168, 4.077, 13.015], [6.224, 10.201, 15.843], [4.249, 6.936, 15.994], [4.779, 1.626, 13.191], [7.405, 5.021, 16.755]]}, "run_times": ["melt and quench of 2 cells with the learned potential PET-MAD, 64 runs (162 atoms): 2,190 to 7,304 s each on 4 vCPUs (AMD EPYC, Intel Xeon).", "r²SCAN relaxation, 128 runs (162 atoms): 320 to 14,587 s each on 16 vCPUs (AMD EPYC, Intel Xeon).", "HSE06 single point, 3 runs (162 atoms): 591 to 923 s each on 16 vCPUs (AMD EPYC)."]}